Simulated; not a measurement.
{"formula": "TaNb4C5", "space_group": "Immm", "property": "surface energy and work function", "of": {"face": "(0 1 1)", "terminations": ["Nb, with C at 0.43 Å, Nb at 0.86 Å, C at 1.29 Å, Nb at 1.73 Å, C at 2.16 Å and Nb at 2.59 Å beneath it as cut", "C, with Ta at 0.43 Å beneath it as cut"]}, "method": {"name": "r²SCAN on a slab", "program": "dft", "known_error": "In our r²SCAN tests, work functions were 0.2 eV too low on average and up to 0.7 (37 faces of 16 crystals), and five elements' mean surface energies within 21% of measurement; compounds' are untested."}, "notes": ["The surface stress is rough: in our test on one face of a metal, it went from 0.8 to 1.9 N/m with the mesh and the thickness.", "The cut breaks 23.0 Nb–C (2.24 to 2.25 Å), 23.0 Nb–Nb (3.16 to 3.17 Å), 19.2 Ta–Nb (3.17 Å) and 3.8 Ta–C (2.24 Å) bonds per nm², for the two new faces together.", "The slab's two sides differ, so its energy and stress are their means, and any pair of numbers is in the order of the terminations.", "The slab is bare and stoichiometric. A learned potential (PET-OMat) chose its cut and starting positions, from which r²SCAN relaxed it, with its middle held. A reconstruction may have been missed, and no other thickness was tried.", "The values leave out spin–orbit coupling."], "values": {"mean_surface_energy_J_per_m2": 2.4, "work_function_eV": [3.46, 4.57], "mean_tensile_surface_stress_averaged_over_directions_N_per_m": 1.2, "outer_atoms_move_out_from_slab_middle_A": [{"Nb": -0.21}, {"C": -0.15}]}, "structure": {"cell": {"a": 3.164, "b": 4.479, "c": 15.839}, "sites": [["Ta", "2a", 0, 0, 0], ["Nb", "4i", 0, 0, 0.1999], ["Nb", "4i", 0, 0, 0.3994], ["C", "2d", 0.5, 0, 0.5], ["C", "4j", 0.5, 0, 0.0987], ["C", "4j", 0.5, 0, 0.2998]], "relaxed_in": "r²SCAN", "starting_structure": "a calculated one from the Alexandria database", "slab": {"atoms": 30, "thickness_A": 12.9, "surface_cell": {"a": 3.16, "b": 8.38, "gamma": 79.1}}}, "ground_state": {"method": "r²SCAN", "program": "dft", "energy_above_hull_meV_per_atom": 12, "magnetic_order": "none"}, "notes_on_the_results": {"notes": ["Another cut of this face gives 2.29 J/m², as the mean of its two sides.", "Another cut of this face gives 2.15 J/m²."]}, "run_times": {"this_property": ["The learned potential PET-OMat, first guess at the structure, which DFT may not use (10 atoms): 8 s on 4 vCPUs (Intel Xeon).", "The learned potential PET-OMat, screening and relaxations of candidate slabs, 3 runs (at most 112 atoms): from 50 s (1 face) to 2.2 min (14 faces) on 16 vCPUs (AMD EPYC), summing to 4.1 min.", "r²SCAN relaxation in a fixed cell, 5 runs (cell with vacuum): from 41 s (40 atoms, 54 k-points, 6 steps) to 2.0 min (60 atoms, 30 k-points, 7 steps) on 16 vCPUs (AMD EPYC), summing to 6.0 min.", "r²SCAN single point, 8 runs: from 30 s (10 atoms, 2,016 k-points) to 1.9 min (60 atoms, 63 k-points, cell with vacuum) on 16 vCPUs (AMD EPYC), summing to 7.9 min.", "r²SCAN single point (10 atoms, 1,885 k-points): 3.1 min on 4 vCPUs (AMD EPYC 7R13).", "Together these used 5.0 vCPU-hours.", "These runs were for 5 cuts of its faces together."]}}